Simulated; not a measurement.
{"formula": "SrSi", "space_group": "Cmcm", "property": "orbital make-up of the electronic states", "method": {"name": "r²SCAN, with Löwdin's projections of the states", "program": "our DFT code", "known_error": "In our tests on 61 crystals, our DFT code and VASP agreed within 0.05 eV on a centre and 1 point on a share nine times in ten, but another choice of orbitals often changes a share by 10 to 60% of itself, and typically moves a centre by 0.1 eV, or by 0.3 for an early metal's d and 0.7 for a metal's p."}, "notes": ["Our DFT code projects the states on free atoms' orbitals, made orthogonal by Löwdin's method, and our own script averages over energy, so counts and shares are approximate.", "A shell's centre is the mean energy of the middle 80% of its filled states, over all its element's atoms, and its marks are the means around their 10% and 90% points. Its count includes its share of the bonds, so a formally empty shell has one too.", "Energies are from the Fermi level, and states are counted down to −17 eV. A shell may have gaps between its marks, so its centre is a mean and needn't be a level. Weight in a distant band can pull a mark far out, and the centre too.", "Densities of states are of both spins, and are converged to about 5%, except beside narrow peaks and in dips. Those at the Fermi level are averaged over about 0.1 eV, so beside a steep edge they take in its tail.", "The rest of the states lies in shells that aren't named, such as most elements' outer s, or in no orbital, as between the atoms. Most metals' empty p shells aren't projected on, so their neighbours' counts and shares take in part of that weight.", "The empty d shell of Sr is projected on for the shares, and not for the counts.", "The d shell of Sr is wide enough to take in part of the neighbours' states, so its weight at the Fermi level can be too high."], "structure": {"cell": {"a": 4.825, "b": 11.32, "c": 4.054}, "sites": [["Sr", "4c", 0, 0.1385, 0.25], ["Si", "4c", 0, 0.4363, 0.25]], "relaxed_in": "r²SCAN", "starting_structure": "a measured one from the Crystallography Open Database"}, "values": {"filled_shells": {"Si 3p": {"electrons_per_atom": 3.6, "centre_eV": -2.57, "lower_mark_eV": -5.9, "upper_mark_eV": -1.0}}, "states_at_the_fermi_level_per_eV_per_atom": 0.28, "mean_states_per_eV_per_atom_in_ranges_from_the_fermi_level": {"−1.5 to 0 eV": 0.34, "−0.3 to 0 eV": 0.24, "0 to 0.3 eV": 0.39, "0 to 1.5 eV": 0.58}, "shares_at_the_fermi_level_percent": {"Sr 4d": 62, "Si 3p": 23, "the rest": 15}, "states_at_the_fermi_level_per_eV_per_atom_of_its_element": {"Sr 4d": 0.35, "Si 3p": 0.13}}, "ground_state": {"method": "r²SCAN", "program": "our DFT code", "energy_above_hull_meV_per_atom": 0, "magnetic_order": "none"}, "notes_on_the_results": {"notes": ["Within 1.5 eV of the Fermi level the density of states, per eV and atom and averaged over about 0.1 eV, is highest (0.74) at +0.50 eV. Within 1.5 eV of the Fermi level it is lowest (0.20) at −0.45 eV."]}, "run_times": {"this_property": ["Our DFT code, r²SCAN single point with density of states, 2 runs (4 atoms, 576 k-points, 3,600-point k-mesh for the density of states): 6 to 7 s each on 16 vCPUs (AMD EPYC).", "Of these, the runs added for the analysis of the shells used 1.9 vCPU-minutes.", "Of these, the runs added for the analysis of the Fermi level used 96 vCPU-seconds."]}}